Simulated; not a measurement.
{"formula": "Ti8C3As2N3", "space_group": "P-3m1", "property": "electric field gradients and quadrupole couplings", "method": {"name": "r²SCAN", "program": "dft", "known_error": "In our tests on 74 crystals, 83 quadrupole couplings of various elements lay typically 10% from the measured ones, and within 25% four times in five, though small ones can be far off."}, "notes": ["The gradients are for atoms at rest. Vzz is the tensor's principal value of largest size. A coupling is the size of eQVzz/h, for the isotope's tabulated quadrupole moment Q (Stone, IAEA, INDC(NDS)-0833, 2021). A site's number counts its element's sites in the structure's order."], "values": {"sites": {"Ti1": {"Vzz_1e21_V_per_m2": 1.36, "asymmetry": 0.0, "isotope": "49Ti", "quadrupole_coupling_size_MHz": 8.12, "highest_NQR_line_MHz": 1.74}, "Ti2": {"Vzz_1e21_V_per_m2": 0.44, "asymmetry": 0.0, "isotope": "49Ti", "quadrupole_coupling_size_MHz": 2.61, "highest_NQR_line_MHz": 0.558}, "Ti3": {"Vzz_1e21_V_per_m2": 0.09, "asymmetry": 0.0, "isotope": "49Ti", "quadrupole_coupling_size_MHz": 0.558, "highest_NQR_line_MHz": 0.12}, "Ti4": {"Vzz_1e21_V_per_m2": 0.47, "asymmetry": 0.0, "isotope": "49Ti", "quadrupole_coupling_size_MHz": 2.8, "highest_NQR_line_MHz": 0.599}, "C1": {"Vzz_1e21_V_per_m2": 0.46, "asymmetry": 0.0}, "C2": {"Vzz_1e21_V_per_m2": 0.36, "asymmetry": 0.0}, "As": {"Vzz_1e21_V_per_m2": -9.84, "asymmetry": 0.0, "Vzz_axis": "along c", "isotope": "75As", "quadrupole_coupling_size_MHz": 74.0, "highest_NQR_line_MHz": 37.0}, "N1": {"Vzz_1e21_V_per_m2": -0.74, "asymmetry": 0.0, "isotope": "14N", "quadrupole_coupling_size_MHz": 0.365, "highest_NQR_line_MHz": 0.274}, "N2": {"Vzz_1e21_V_per_m2": -0.17, "asymmetry": 0.0, "isotope": "14N", "quadrupole_coupling_size_MHz": 0.083, "highest_NQR_line_MHz": 0.062}}}, "structure": {"cell": {"a": 3.107, "c": 21.722}, "sites": [["Ti", "2c", 0, 0, 0.1658], ["Ti", "2c", 0, 0, 0.3389], ["Ti", "2d", "1/3", "2/3", 0.0554], ["Ti", "2d", "1/3", "2/3", 0.4436], ["C", "1a", 0, 0, 0], ["C", "2d", "1/3", "2/3", 0.8841], ["As", "2d", "1/3", "2/3", 0.2531], ["N", "1b", 0, 0, 0.5], ["N", "2d", "1/3", "2/3", 0.6101]], "relaxed_in": "r²SCAN", "starting_structure": "a calculated one from the Open Quantum Materials Database"}, "ground_state": {"method": "r²SCAN", "program": "dft", "energy_above_hull_meV_per_atom": 69, "magnetic_order": "none"}, "notes_on_the_results": {"notes": ["By Löwdin's projections, As's p orbital along the axis of Vzz holds 1.38 electrons, and the two across it 1.21 each on average. These counts move charge from anions to cations, so they compare only between sites with like neighbours, and to about 0.03 electron. In our tests an imbalance of under 0.2 electron followed the gradient poorly.", "At Ti1, Ti2, Ti3, Ti4, C1, C2, N1 and N2, a coarser mesh of k-points may change the gradient by up to a quarter, or by 0.04 × 10²¹ V/m² where it is small."]}, "run_times": {"this_property": ["r²SCAN single point with electric field gradients, 2 runs (16 atoms): 10 s (576 k-points) and 12 s (1,089 k-points) on 16 vCPUs.", "r²SCAN single point (16 atoms, 576 k-points): 21 s on 16 vCPUs (Intel Xeon).", "Together these used 11 vCPU-minutes."]}}